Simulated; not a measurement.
{"formula": "Cu2PtBr5", "space_group": "P1", "property": "relaxed structure and formation energy", "method": {"name": "r²SCAN+rVV10", "program": "dft"}, "notes": ["The hull is built from a list of measured and predicted phases of these elements, in the same method. Most of those were relaxed by a learned potential and then loosely by DFT, which in a few left the potential's cell as it was.", "In our tests the cohesive energies of 22 transition metals missed by 0.4 eV per atom on average, and a compound carries its elements' errors in proportion.", "A label such as Cu1 counts that element's sites, in the structure's order.", "The formation energy is relative to fcc Cu, fcc Pt and solid Br₂.", "Our list of phases has no other structure of this formula, so none was compared.", "r²SCAN binds monovalent Cu in halides too weakly against divalent Cu and the metal, by 0.3 to 0.5 eV for each Cu atom in our tests against measurement. So it makes the real CuCl, CuBr and CuI unstable, and halides with less Cu too stable.", "Its gap is called direct or indirect in the zone of the magnetic cell, which is twice as large as the crystal's primitive cell and folds its bands.", "The calculation leaves out spin–orbit coupling, which may narrow its gap.", "r²SCAN+rVV10 can choose the wrong magnetic order, or give one to a crystal that really has none."], "caution": "Some of these results are doubtful; see the notes after them.", "values": {"formation_energy_eV_per_atom": -0.309, "energy_above_hull_meV_per_atom": 67, "cohesive_energy_eV_per_atom": 3.03, "band_gap_eV": 0.17, "gap_is_direct": false, "least_direct_gap_eV": 0.26, "density_g_per_cm3": 6.02, "volume_Å3_per_atom": 24.88, "magnetic_order": "antiferromagnetic", "kind_of_order_is_decided_in_this_method": true, "net_moment_μB_per_formula_unit": 0.0, "dimensions_of_bonding": 3, "is_polar": true, "nearest_neighbours_Å": {"Cu–Br": 2.36, "Pt–Br": 2.47}, "neighbours": {"Cu1": "4 Br (1 at 2.38, 2 at 2.39 and 1 at 2.99 Å), 1 Cu at 2.63 Å and 1 Pt at 2.72 Å [CuBr₄, with angles of 81 to 131°; 1 more Br at 3.53 Å]", "Cu2": "4 Br (3 at 2.36 to 2.38 and 1 at 3.20 Å), 1 Cu at 2.63 Å and 1 Pt at 2.81 Å [CuBr₄, with angles of 78 to 125°; 2 more Br at 3.58 to 3.66 Å]", "Pt": "5 Br at 2.47 to 2.69 Å and 2 Cu at 2.72 and 2.81 Å [1 more Br at 3.39 Å]", "Br1": "2 Cu at 2.37 and 2.38 Å (67° apart) and 1 Pt at 2.69 Å", "Br2": "2 Cu at 2.39 and 3.20 Å and 1 Pt at 2.49 Å", "Br3 and Br5": "1 Cu at 2.36 to 2.39 Å and 1 Pt at 2.47 to 2.48 Å (Cu–Br–Pt 71 to 110°)", "Br4": "2 Cu at 2.38 and 2.99 Å and 1 Pt at 2.49 Å"}, "lowest_mixture_of_other_formulas": [{"formula": "CuBr2", "space_group": "C2/m", "share_of_atoms": 0.75, "formation_energy_eV_per_atom": -0.422, "structure_is_from": "the Materials Project"}, {"formula": "PtBr", "space_group": "R-3m", "share_of_atoms": 0.25, "formation_energy_eV_per_atom": -0.238, "structure_is_from": "Alexandria"}], "energy_above_that_mixture_meV_per_atom": 67}, "structure": {"cell": {"a": 6.065, "b": 6.561, "c": 6.507, "alpha": 76.51, "beta": 62.06, "gamma": 60.46}, "sites": [["Cu", "1a", 0, 0, 0], ["Cu", "1a", 0.0038, 0.6663, 0.3166], ["Pt", "1a", 0.5059, 0.6813, 0.9942], ["Br", "1a", -0.0271, 0.659, -0.0308], ["Br", "1a", 0.2044, 1.065, 0.1995], ["Br", "1a", 0.4196, 0.4687, 0.3704], ["Br", "1a", 0.5665, 0.8924, 0.6156], ["Br", "1a", 0.7687, 0.3069, 0.7858]], "relaxed_in": "r²SCAN+rVV10", "before_relaxation": {"source": "a calculated one from the Alexandria database", "space_group": "P1", "cell": {"a": 5.825, "b": 6.84, "c": 6.86, "alpha": 78.13, "beta": 65.73, "gamma": 64.89}, "sites": [["Cu", "1a", 0, 0, 0], ["Cu", "1a", 0.0159, 0.656, 0.3617], ["Pt", "1a", 0.5574, 0.6318, 0.9907], ["Br", "1a", 0.0227, 0.6389, 0.0065], ["Br", "1a", 0.2779, 0.9829, 0.1834], ["Br", "1a", 0.4669, 0.4268, 0.3425], ["Br", "1a", 0.6197, 0.8439, 0.6397], ["Br", "1a", 0.8048, 0.2903, 0.7939]]}}, "notes_on_the_results": {"notes": ["DFT reaches this structure both by itself and after a learned potential has taken the relaxation's first steps. No distortion of lower symmetry was looked for, except any that an order of spins or orbitals brings, so the crystal may be unstable against one.", "The crystal's relaxation moved far from the starting structure.", "Through its 4 Br, each Cu shares edges with 1 Cu and 1 Pt, and corners with 1 Cu (Cu–Br–Cu 157°) and 2 Pt. Through its 5 Br, Pt shares edges with 2 Cu, and corners with 4 Cu.", "Its bands and formation energy have no values with spin–orbit coupling, since the further runs for that didn't find the crystal's gap again, even without the coupling. In r²SCAN+rVV10 their gaps are 0.14 eV with it and 0.22 eV without it, on their own k-mesh.", "In r²SCAN+rVV10, a gap as narrow as this crystal's is often half the real one, or less."], "on_the_method": {"known_error": "On compounds with a large volume per atom in our tests, it missed measured formation enthalpies by 0.06 eV per atom and volumes by 1.7% on average. Its competing phases and elements may have used any of our builds. Put on one zero, their energies agreed within 0.13 meV per atom in nine of ten, but about one magnetic run in fifty ended in another state."}}, "run_times": {"relaxation_and_ground_state": ["The learned potential PET-MAD, first guess at the structure, which DFT may not use (8 atoms): 10 s on 4 vCPUs (AMD EPYC).", "r²SCAN+rVV10 single point, 31 runs: from 5 s (8 atoms, 180 k-points, light settings) to 2.2 min (16 atoms, 256 k-points, spin-polarised) on 16 vCPUs, summing to 14 min.", "r²SCAN+rVV10 single point (8 atoms, 48 k-points, spin-polarised): 29 s on 4 vCPUs (Intel Xeon).", "r²SCAN+rVV10 relaxation, 5 runs (8 atoms, spin-polarised): from 31 s (80 k-points, 2 steps) to 93 s (252 k-points, 8 steps) on 16 vCPUs, summing to 5.2 min.", "r²SCAN+rVV10 single point with band energies, 4 runs (16 atoms, spin-polarised): from 27 s (32 k-points, bands at 14 k-points) to 5.9 min (256 k-points, bands at 15 k-points) on 16 vCPUs (Intel Xeon), summing to 12 min.", "r²SCAN+rVV10+SOC single point with band energies, 2 runs (16 atoms, 32 k-points): 23 s (bands at 14 k-points) and 24 s (with a search for the band edges over many further k-points) on 16 vCPUs (AMD EPYC).", "Together these used 8.3 vCPU-hours."]}}